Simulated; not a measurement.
{"formula": "Y3Al5O12", "space_group": "Ia-3d", "property": "barrier to an ion's migration", "of": {"ion": "Y", "charge": 3, "mechanism": "vacancy", "path": "the easiest"}, "method": {"name": "r²SCAN in a supercell, on paths from nudged elastic bands in the learned potential PET-MAD", "program": "The DFT code, with UPET 0.3.1 and ASE 3.30 for the paths"}, "notes": ["The barrier is the least energy, above the lowest form of one isolated vacancy, at which the hops that were found join into an endless path. The energy to make the vacancy, its binding to other defects, and zero-point motion are left out.", "The supercell has 80 atoms and repeats every 10.4 Å, with the crystal's lattice held. The vacancy is made by removing Y³⁺, against a uniform background charge, so no polaron goes with it. A real vacancy may take a lower charge than that.", "The potential's own values and the size corrections come from structures that the learned potential PET-MAD relaxed and DFT didn't. The potential was trained on r²SCAN, and has no notion of charge.", "Each energy has its own size correction, for the strain between the defect and its periodic copies, which the potential finds in a cell of 320 atoms. By a sum over point charges, the charge's interaction with its copies makes the barrier too high by about 2.0 eV divided by the static permittivity, which wasn't calculated.", "The search follows a limited number of forms and hops, and can miss a lower path.", "Fixed settings of the search for hops, unless a run says otherwise: BFGS relaxes the defect's forms to 0.015 eV/Å or for 150 steps, whichever comes first. A band starts with 5 to 9 images between its ends, and has springs of 1 eV/Å² and the improved tangent. FIRE moves it to 0.3 eV/Å or for 25 steps, and then, with its top image climbing and looser limits for the others, to 0.04 eV/Å or for 80 steps. A band that passes a resting place is split there. A top image that hasn't settled is then moved on its own, by BFGS. A hop is given up if its ends relax to other places, if over 0.12 eV/Å is left on its top image, or if an atom jumps over 2.2 Å between images. In a larger cell BFGS relaxes each form and saddle to 0.01 eV/Å or for 110 steps, with a saddle kept from moving along its band. Any band still running 120 minutes into the search is stopped, and so is any relaxation at 180 minutes.", "Fixed settings of DFT's correction of a hop: it takes up to 10 quasi-Newton steps, which start from the potential's force constants and move no atom over 0.2 Å. They end once the next is predicted to change the energy by under 0.02 eV, or 0.06 after the last that is allowed, and that change is added. A saddle whose first forces reach 0.15 eV/Å (rms) is also tested by a step off it, if any step is left.", "The remaining notes are on the crystal's structure and ground state.", "The gap in r²SCAN is typically 20 to 30% too narrow, by our tests."], "caution": "Some of these results are doubtful; see the notes after them.", "values": {"barrier_eV": 2.97, "path_crosses_the_crystal": "in all three directions", "hops_calculated_in_DFT": [{"between": "two Y sites", "length_Å": 3.68, "direction": "along ⟨211⟩", "saddle_above_the_lowest_form_eV": 2.97}], "neighbours_of_the_moving_ion": {"at_the_limiting_saddle": "4 O at 2.07 to 2.32 Å, 2 more O at 2.45 to 2.59 Å and 4 Al at 2.82 to 3.29 Å", "nearest_other_atom_there": "Y at 3.00 Å", "nearest_O_there_had_they_not_moved": "1.68 to 2.28 Å", "nearest_O_when_it_is_on_its_lattice_site": "8 at 2.31 to 2.44 Å"}, "size_correction_in_the_barrier_eV": -0.18, "by_the_learned_potential_alone": {"barrier_eV": 3.01, "energies_along_the_limiting_hop_without_size_correction_eV": [0.0, 0.6, 2.04, 3.14, 3.17, 3.19, 2.36, 0.7, 0.0], "limiting_hop_bows_by_Å": 0.5}}, "structure": {"cell": {"a": 12.01}, "sites": [["Y", "24c", 0.125, 0, 0.25], ["Al", "16a", 0, 0, 0], ["Al", "24d", 0.375, 0, 0.25], ["O", "96h", 0.0307, 0.0504, 0.6489]], "relaxed_in": "r²SCAN", "starting_structure": "a measured one from the Crystallography Open Database"}, "ground_state": {"method": "r²SCAN", "program": "dft", "energy_above_hull_meV_per_atom": 0, "magnetic_order": "none"}, "notes_on_the_results": {"notes": ["On the potential's vacancy and saddle, r²SCAN found forces of 0.44 eV/Å (rms). Relaxing them in r²SCAN moved atoms by up to 0.10 Å. That took 2 steps for the vacancy and 2 steps for the saddle.", "The potential's own barrier is rough, as any over 3 eV is, since a potential learns few cells that are so squeezed.", "In the supercell the potential has 3.19 eV for the saddle that limits its own easiest path, and on the same structures, with no atom moved, a second potential, PET-OMat, has 2.78 eV."]}, "run_times": {"this_property": ["The learned potential PET-MAD, relaxations and nudged elastic bands for a vacancy's hops (79 atoms, at least 1 path, minima and saddles relaxed again with 319 atoms): 93 s on 16 vCPUs (Intel Xeon).", "The learned potential PET-MAD, finite-difference Hessian to precondition DFT's steps, 2 runs (79 atoms): 78 to 83 s each on 4 vCPUs (AMD EPYC).", "r²SCAN single point, 7 runs (79 atoms, 1 k-point, charged cell): 28 to 33 s each on 4 vCPUs (Intel Xeon), summing to 3.8 min.", "Together these used 51 vCPU-minutes."]}}